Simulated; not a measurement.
{"film": "amorphous Ga₂O₃", "defect": "an oxygen vacancy", "method": "Plane-wave PAW DFT in VASP 6.6.1, with the potentials In_d, Ga_d_GW, Zn, O and H, at 450 eV, in a periodic amorphous cell of about 72 metal atoms, made self-consistent at the one k-point (¼, ¼, ¼). Each run begins with a rough one in PBEsol, which in a charged cell gives a BRMIX warning, as it starts from neutral atoms. Every run is a single point at a structure that r²SCAN relaxed in our DFT code, in a cell that a learned potential had quenched. A defect's structure is a minimum from a search about one site. It needn't be the lowest there, nor its charge the stable one. The cell has one defect for about 100 O, and a uniform background cancels any charge. Its O are matched to the perfect film's by the least movement, which also names any vacant site, and a distance from the defect is from the nearest of that site and its H. r²SCAN and LAK are meta-GGAs, and HSE06 is a screened hybrid. A quadrupole coupling, as NMR sees it, is C_Q = eQV_zz/h, where V_zz is the largest principal value in size of the electric field gradient at the nucleus, with the atoms at rest and no spin. η is that tensor's asymmetry, from 0 to 1, and near 1 the sign of C_Q means little. Q is 2.85783 for ²H, −25.58 for ¹⁷O, 772 for ¹¹⁵In, 107 for ⁷¹Ga and 122 for ⁶⁷Zn, in mb (Pyykkö, Mol. Phys. 116, 1328, 2018), the last good to 8%. The cores are frozen, so their polarisation is left out. The atoms described are any H, any hydroxyl's O, the nearest metal to any H on metal and, where electrons are trapped, the nearby metal or pair of metals whose spheres gain most s electrons in r²SCAN. Beside an H, those must also match the metals that hold the electrons in our DFT code. If that leaves no O or no metal, the most changed one is added, which is that within 4 Å whose 1s level the defect moves most, up or down. In, Ga and Zn count as bonded to O within 2.65, 2.35 and 2.5 Å, and to H within 2.45, 2.2 and 2.25, and H to O within 1.3.", "film's_making": "The film is modelled by 8 cubic, periodic and stoichiometric cells of 180 atoms, with no surface and no hydrogen of their own. A learned potential cooled each from a melt, at 10 K/ps from 1,900 to 700 K, at no pressure. r²SCAN relaxed the cells to zero pressure, though a cube keeps a shear stress of about 1 GPa, and aged them: it put a vacancy (neutral, and +2) or a proton at each O, or a hydride beside each metal atom, relaxed, undid that and relaxed again, and kept any form that was over 0.04 eV lower with no O–O or metal–metal bond. A wider search can still find lower ones. A sputtered or ALD film isn't made so, and its structure may differ.", "known_errors": "Against PySCF's r²SCAN with all electrons in 11 small molecules, the gradients at In, Ga and Zn were on average 10 to 12% too small with the usual potentials, and 2 to 4% with semicore ones, which free the next s and p shells. With either they were about 4% too small at O, and 3% too large at H. In four cells of amorphous InGaZnO₄, semicore potentials raised In's by 10%, Ga's by 9% and Zn's by 4%. No value here is corrected for that. In five defects' cells with the usual potentials, a cutoff of 600 eV or four k-points moved an element's in r²SCAN by under 1% on average. No larger cell was tried, and no second code has repeated a film.", "lab_check": "Against seven measured couplings of Zn, Ga and O in crystalline oxides and hydroxides, r²SCAN's median miss was 20%, which misses our bar of 15%, LAK's 20% and HSE06's 18%. r²SCAN's were 20 to 26% too small at three Ga, 43% at the one Zn, and up to 17% too large at three O. With semicore potentials, which we tried afterwards, its median miss was 18%. We found none at In or H, or in a film.", "series": "Quadrupole couplings: oxygen vacancies in amorphous Ga₂O₃", "cell": {"name": "cell 4, site 93", "atoms_with_no_defect": "Ga72 O108", "side_Å": 12.82, "film's_density_g/cm³": 5.26}, "charge": "0", "metals_about_the_vacant_site_in_the_perfect_film": "Ga4", "atoms_within_4_Å_of_the_defect_or_described_below,_by_their_numbers_in_this_cell,_xyz_in_Å": "the vacant site: 0.00 0.00 0.00; Ga 41: 0.86 1.13 0.61; Ga 31: 0.85 -1.34 0.81; Ga 45: -1.98 1.00 -0.44; Ga 38: 0.18 -0.95 -2.08; O 94: -0.91 1.99 0.73; O 131: -1.45 -0.03 -1.91; O 113: 1.51 -1.66 -0.97; O 88: -0.84 -1.08 2.28; O 176: 1.08 0.80 -2.40; O 110: 1.31 1.05 2.46; O 139: -3.09 -0.09 0.51; O 79: 1.85 2.55 0.08; O 135: 0.01 -3.03 0.91; O 134: -0.92 -2.67 -1.85; Ga 10: -2.54 -0.38 2.27; O 125: 2.32 -1.66 1.95; Ga 16: -0.07 -3.81 -0.72; Ga 7: 2.87 0.39 -2.61; O 157: -2.76 2.46 -1.28; Ga 9: -1.45 -2.94 2.16; Ga 49: 2.12 -0.38 3.28", "nuclei": [{"nucleus": "¹⁷O of atom 131", "is": "the most changed O within 4 Å", "neighbours_(and_how_many_O_each_metal_has)": "Ga at 1.87 Å (4 O), Ga at 1.88 Å (5 O), Ga at 1.89 Å (4 O)", "from_the_defect_Å": 2.4, "in_the_perfect_film": "Ga at 1.84 Å (4 O), Ga at 1.89 Å (6 O), Ga at 1.90 Å (5 O)", "moved_from_there_Å": 0.21, "in_the_perfect_film_in_r²SCAN": {"C_Q_MHz": 6.15, "η": 0.18}, "C_Q_MHz": {"r²SCAN": 7.29, "LAK": 6.92, "HSE06": 7.45}, "η": {"r²SCAN": 0.14, "LAK": 0.15, "HSE06": 0.12}}, {"nucleus": "⁷¹Ga of atom 41", "is": "a metal with a share of the trapped electrons", "neighbours": "O at 1.81, 1.91 and 1.96 Å; nearest metal Ga at 2.48 Å", "from_the_defect_Å": 1.55, "in_the_perfect_film": "O at 1.77, 1.85, 1.86 and 1.87 Å; nearest metal Ga at 2.90 Å", "moved_from_there_Å": 0.4, "s_electrons_gained_in_r²SCAN": 0.1, "in_the_perfect_film_in_r²SCAN": {"C_Q_MHz": -25.5, "η": 0.49}, "C_Q_MHz": {"r²SCAN": -32.9, "LAK": -34.0, "HSE06": -34.6}, "η": {"r²SCAN": 0.28, "LAK": 0.28, "HSE06": 0.27}}, {"nucleus": "⁷¹Ga of atom 31", "is": "a metal with a share of the trapped electrons", "neighbours": "O at 1.90, 1.90, 1.92 and 2.25 Å; nearest metal Ga at 2.48 Å", "from_the_defect_Å": 1.78, "in_the_perfect_film": "O at 1.86, 1.86, 1.93, 1.94 and 2.08 Å; nearest metal Ga at 2.92 Å", "moved_from_there_Å": 0.26, "s_electrons_gained_in_r²SCAN": 0.09, "in_the_perfect_film_in_r²SCAN": {"C_Q_MHz": 7.0, "η": 0.86}, "C_Q_MHz": {"r²SCAN": -20.2, "LAK": -21.5, "HSE06": -21.2}, "η": {"r²SCAN": 0.26, "LAK": 0.24, "HSE06": 0.26}}], "other_atoms_within_4_Å": {"columns": "the atom (and its neighbours), its distance from the defect in Å, C_Q in MHz in the perfect film in r²SCAN, the same here in r²SCAN, LAK and HSE06, and η here in r²SCAN", "rows": ["Ga 45 (4 O, was 5 O) 2.26 9.7 19.2 19.2 19.5 0.57", "Ga 38 (5 O, was 6 O) 2.29 -17.0 -16.2 -16.5 -16.8 0.24", "O 94 (Ga3) 2.30 4.65 -5.31 -5.02 5.52 1.00", "O 113 (Ga3) 2.45 3.61 4.36 4.15 4.46 0.58", "O 88 (Ga3) 2.66 -4.39 -4.06 -3.91 -4.16 0.86", "O 176 (Ga3) 2.75 4.38 4.28 4.08 4.37 0.60", "O 110 (Ga3) 2.98 5.86 5.48 5.04 5.69 0.20", "O 139 (Ga3) 3.13 5.18 4.88 4.52 5.11 0.07", "O 79 (Ga2) 3.15 -5.44 -6.11 -5.73 -6.34 0.45", "O 135 (Ga3) 3.17 3.89 4.40 4.00 4.62 0.39", "O 134 (Ga3) 3.38 5.41 5.62 5.19 5.81 0.37", "Ga 10 (4 O) 3.43 20.4 -22.6 -22.6 -23.9 0.69", "O 125 (Ga3) 3.46 5.68 5.41 5.13 5.57 0.56", "Ga 16 (4 O) 3.87 13.9 13.7 13.6 14.0 0.66", "Ga 7 (4 O) 3.90 -18.8 -19.1 -19.2 -19.8 0.19", "O 157 (Ga3) 3.91 6.39 5.95 5.65 6.10 0.43", "Ga 9 (5 O) 3.92 15.3 17.3 17.2 17.9 0.71", "Ga 49 (4 O) 3.92 -20.0 -17.8 -17.8 -18.4 0.82"]}, "run_times": ["r²SCAN ground state, with core levels and field gradients, in VASP, 2 runs (179 to 180 atoms): 483 to 501 s each on 16 vCPUs (Intel Xeon).", "LAK ground state, with core levels and field gradients, in VASP (179 atoms): 563 s on 16 vCPUs (Intel Xeon).", "HSE06 ground state, with core levels and field gradients, in VASP (179 atoms): 3,103 s on 16 vCPUs (AMD EPYC)."]}